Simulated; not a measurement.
{"material": "amorphous Sn₄₃In₃₃Ga₂₄ oxide", "nominal_atomic_percent": {"Ga": 8.84, "In": 12.15, "O": 63.17, "Sn": 15.84}, "how_its_cells_were_made": "The learned potential PET-MAD-S 1.6 cooled 6 melts of about 101 atoms (starting temperature 3400 to 4000 K) at 75 to 88 K/ps, with its pressure corrected to DFT's, to 45% of their starting temperature, and then to 300 K in a few ps. VASP, in r²SCAN+rVV10 without spin, then relaxed each glass's atoms and volume at 0 K. Springs kept the hot anions from pairing. So fast a quench leaves more disorder than a real glass has, and the composition may really crystallise or unmix.", "cell": "Number 6 of 6. One cell's values scatter about the glass's.", "atoms_in_the_cell": {"Ga": 9, "In": 13, "O": 65, "Sn": 16}, "structure": {"method": "A learned potential's quench, last relaxed in r²SCAN+rVV10 by our DFT code.", "cubic_cell_side_angstrom": 10.881, "positions_angstrom": {"Ga": [[3.75, 7.24, 10.05], [2.61, 10.53, 3.34], [10.33, 7.52, 4.46], [4.31, 5.55, 5.14], [5.91, 7.4, 7.54], [7.45, 7.86, 3.41], [8.19, 2.24, 4.86], [10.02, 6.83, 0.88], [2.4, 4.41, 0.21]], "In": [[5.22, 2.37, 6.11], [10.25, 0.95, 7.27], [10.54, 3.6, 9.59], [5.35, 2.91, 10.86], [4.59, 8.68, 4.77], [3.96, 4.58, 8.14], [3.95, 10.57, 0.57], [0.46, 4.64, 3.24], [9.85, 10.42, 3.67], [7.17, 10.52, 6.05], [6.79, 8.61, 0.06], [2.38, 7.21, 2.27], [7.65, 5.11, 5.59]], "O": [[0.41, 7.97, 1.7], [8.29, 6.9, 0.06], [6.77, 9.4, 4.27], [5.63, 9.28, 6.93], [1.69, 5.36, 1.68], [3.72, 1.95, 4.7], [6.82, 6.27, 4.03], [7.3, 6.18, 7.29], [9.8, 7.29, 8.15], [9.18, 0.79, 5.25], [2.57, 5.69, 9.67], [9.61, 5.62, 2.3], [1.05, 3.05, 0.29], [4.81, 6.5, 8.72], [9.18, 8.39, 3.28], [0.2, 10.03, 8.1], [3.24, 3.24, 9.73], [10.47, 8.45, 10.26], [1.08, 0.81, 5.99], [4.7, 4.5, 3.62], [0.51, 5.08, 8.03], [10.19, 2.88, 2.79], [8.25, 0.48, 2.36], [7.85, 3.03, 6.53], [0.77, 2.23, 8.34], [4.78, 9.04, 9.91], [3.31, 2.51, 7.22], [4.41, 0.95, 9.75], [6.11, 1.01, 7.49], [0.44, 3.81, 5.4], [2.58, 9.36, 1.77], [2.6, 9.4, 4.91], [0.84, 0.28, 3.22], [9.7, 6.09, 5.48], [8.31, 10.03, 10.38], [5.56, 1.96, 2.09], [6.94, 1.68, 10.33], [8.6, 10.34, 7.41], [1.04, 6.52, 4.21], [10.58, 0.34, 0.83], [4.86, 7.08, 6.02], [9.09, 2.92, 0.43], [1.47, 7.53, 7.14], [1.89, 3.04, 3.33], [2.79, 4.96, 6.12], [4.13, 6.77, 0.91], [2.06, 0.11, 10.45], [6.55, 1.24, 4.72], [2.1, 8.16, 10.05], [2.99, 10.6, 7.72], [7.26, 8.11, 8.88], [5.93, 10.26, 1.12], [2.91, 1.15, 1.94], [3.99, 3.96, 1.17], [6.69, 4.57, 1.31], [4.03, 6.96, 3.58], [5.42, 4.41, 6.23], [6.45, 7.66, 1.9], [7.92, 3.73, 3.93], [10.72, 9.15, 5.24], [9.18, 1.67, 8.97], [10.65, 5.7, 10.41], [8.63, 4.29, 8.96], [4.48, 10.38, 3.53], [5.81, 3.7, 8.95]], "Sn": [[1.99, 2.57, 5.62], [1.42, 9.57, 6.54], [4.87, 10.42, 8.39], [0.96, 9.5, 0.35], [9.27, 9.15, 8.78], [8.5, 3.98, 2.01], [0.83, 5.68, 6.19], [7.45, 2.64, 8.55], [5.43, 5.89, 2.26], [6.26, 0.23, 2.88], [0.82, 1.81, 1.86], [0.83, 6.83, 9.07], [2.51, 1.5, 8.96], [3.88, 2.8, 2.84], [8.33, 6.23, 9.03], [8.65, 0.95, 0.26]]}}, "density": {"method": "The volume that VASP's r²SCAN+rVV10 gave after the learned potential's quench.", "known_error": "It was 4% from the measured density (root mean square) in 45 oxide glasses and dense films.", "g_per_cm3": 6.52}, "thermal_conductivity": {"method": "Calculated by the harmonic theory of Allen and Feldman, in r²SCAN+rVV10 without spin, by our plane-wave PAW DFT code. That relaxed the cell's atoms again at its volume, to 0.003 eV/Å, and found its force constants by perturbation theory, at 500 eV and Γ. They were interpolated to 4×4×4 wavevectors, with the long-ranged forces of the Born charges. A mode's diffusivity sums its couplings to the others by the heat flux, and we gave that sum's delta function a Gaussian's standard deviation of 1 meV, which is four spacings of the lower half of the modes. The modes have Bose–Einstein statistics, and the structure is frozen at every temperature. Anharmonicity, the long free paths of sound waves, any electrons' heat and a film's interfaces are left out.", "known_error": "It usually reads low, and it failed its check on films. For about 55 bulk oxide glasses at room temperature, it gave a median 0.8 of the measured value, and 0.65 to 1.1 for eight in ten. About a quarter of those were measured as diffusivities, which we multiplied by our own heat capacities. For 19 oxide and nitride films the median was 0.8 too, but that range was 0.5 to 1.6, and it predicted the changes between one laboratory's films no better than assuming none. In–Zn and In–Ga–Zn oxides read 0.45 to 0.75, and no oxide of Hf or Zr could be checked. Other temperatures are nearly unchecked, and the cold values can be much lower still, as Si₃N₄'s was at 100 K.", "at_300_k_w_per_m_k": 0.856, "along_x_y_and_z_at_300_k_w_per_m_k": [0.866, 0.882, 0.822], "by_temperature_w_per_m_k": {"100 K": 0.46, "150 K": 0.618, "200 K": 0.728, "250 K": 0.804, "300 K": 0.856, "400 K": 0.921, "500 K": 0.955, "600 K": 0.976}}, "dielectric_response": {"method": "Perturbation theory in r²SCAN+rVV10 by our DFT code, on a shifted 2×2×2 mesh, with the ions' part from the harmonic modes at Γ. One soft mode can dominate that part in a cell.", "known_error": "These weren't themselves checked against measurements. In 356 oxide cells both constants were a median 2% above those of a method in VASP, whose static constant erred by about 25% against measured oxides. That one was 1.6 to 1.8 times too high for five of nine films with much La or Zr, and only 0.4 to 0.6 of the four highest measured constants, those of Nb₂O₅, SrTa₂O₆, LaLuO₃ and a bismuth borate.", "electronic_dielectric_constant": 4.34, "static_dielectric_constant": 15.9, "mean_born_charges_e": {"Ga": 3.02, "In": 3.4, "O": -2.1, "Sn": 4.09}}, "run_times": ["r²SCAN+rVV10 relaxation, perturbation theory with a field and Allen–Feldman sums in our DFT code (103 atoms): 717 s on 16 vCPUs (AMD EPYC)."]}